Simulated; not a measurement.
{"formula": "C10H8I2N2Zn", "space_group": "C2/c", "property": "band gap", "method": {"name": "HSE06, without phonons or spin–orbit coupling, but for the values that name the coupling", "program": "dft", "known_error": ""}, "notes": ["The change that spin–orbit coupling makes to the gap is from HSE06 made self-consistent with it.", "Coordinates of k are in the reciprocal axes of the conventional cell."], "values": {"band_gap_eV": 3.37, "gap_type": "direct", "valence_top_at": "Γ", "conduction_bottom_at": "Γ", "least_direct_gap_eV": 3.37, "band_gap_with_spin_orbit_eV": 3.14, "least_direct_gap_with_spin_orbit_eV": 3.14}, "structure": {"cell": {"a": 15.704, "b": 8.179, "c": 12.808, "beta": 129.44}, "sites": [["N", "8f", 0.0567, 0.1548, 0.206], ["H", "8f", 0.0445, 0.2546, 0.7156], ["H", "8f", 0.1297, 0.2904, 0.1464], ["H", "8f", 0.1488, 0.2317, 0.6313], ["H", "8f", 0.1952, 0.0466, 0.0982], ["Zn", "4e", 0, 0.3433, 0.25], ["C", "8f", 0.0319, 0.0062, 0.2257], ["C", "8f", 0.0649, 0.1356, 0.7003], ["C", "8f", 0.1138, 0.1674, 0.1618], ["C", "8f", 0.1239, 0.1223, 0.6538], ["C", "8f", 0.1493, 0.0314, 0.1345], ["I", "8f", 0.1512, 0.5003, 0.4618]], "relaxed_in": "r²SCAN+rVV10", "starting_structure": "a measured one from the Crystallography Open Database"}, "ground_state": {"method": "r²SCAN+rVV10", "program": "dft", "energy_above_hull_meV_per_atom": 187, "band_gap_eV": 2.61, "band_gap_with_spin_orbit_eV": 2.42, "magnetic_order": "none"}, "notes_on_the_results": {"notes": ["The valence bands are as high at the zone-boundary point k = (1, 0, −1), to within 0.01 eV."]}, "run_times": {"this_property": ["HSE06 single point with band energies (46 atoms, 18 k-points, bands at 4 k-points): 49 s on 32 vCPUs (Intel Xeon).", "HSE06 single point (46 atoms, 2×2×2 k-mesh): 13 s on 16 vCPUs (Intel Xeon).", "HSE06+SOC single point (46 atoms, 2×2×2 k-mesh): 1.9 min on 32 vCPUs (Intel Xeon).", "Together these used 91 vCPU-minutes."]}}